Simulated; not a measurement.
{"material": "amorphous SiO₂/largely crystalline HfO₂ with an oxide layer of 75% Ge and 25% Pa", "family": "dipole layers between amorphous silica and largely crystalline hafnia", "design": {"dopant": "Pa", "codopant": "Ge", "share": 75}, "added_cations_1e14_per_cm2": {"Ge": 5.44, "Pa": 1.81}, "method": "Learned potentials made this structure. NEP89 quenched the two films, and PET-MAD relaxed them, and then, with every mass set to 25 u, melted the middle of the stack at 5000 K, held it at 3200 K for 4.5 ps, cooled it to 1400 K in 9 ps and then to 100 K, and relaxed it. r²SCAN at 500 eV (PAW, Γ point, dipole correction) then relaxed it for up to 12 steps, towards 0.12 eV/Å. Atoms tagged 0 stayed where the potentials put them, and those tagged 2 moved as one body. The undoped stacks' and crystalline oxides' values were calculated beforehand in the DFT code, with the same PAW files. A threshold shift is the vacuum step of a blank, which is the same stack with a layer of HfO₂, less this stack's.", "check_against_measurements": "This method missed its check: for six elements, differences between mean shifts were 0.32 V off, where 0.25 was allowed and predicting no change gives 0.44. That supports a large change's direction, and not its size. The other quantities are unchecked. No measured shift was compared for Ge. No measured shift was compared for Pa.", "limits": "There is no silicon channel, gate metal or fixed charge, and the layer was put at the interface by hand. The potentials have no explicit long-range electrostatics. PET-MAD's energies favour large dipoles more than r²SCAN's do, so it probably exaggerates differences between layers. The slab's free faces can set its gap. The melt's height is fixed by an assumed volume for each oxide, which the added thickness mostly repeats.", "note": "This is one small glass. Its step scatters from glass to glass by 0.6 to 1.2 V, depending on the layer, so only the mean of many is a prediction. A state's shares are as the DFT code divides it among the atoms, and another division would give other shares.", "zero_of_the_shifts": "The blank only adds HfO₂ to HfO₂, which should shift nothing, yet its vacuum step lies 0.26 ± 0.05 V from that of the stack with no layer, for an unknown cause. So the zero of these shifts is unsure by about that much, and those from the blank were mostly more negative than the measured ones. This layer's mean shift is negative from the blank and positive from the stack with no layer, so the calculation doesn't show which way it moves a threshold.", "threshold_shift_of_all_cells_V": {"mean": -0.126, "standard_error": 0.066, "cells": 125, "mean_from_the_stack_with_no_layer": 0.135}, "r2SCAN": {"vacuum_step_hafnia_less_silica_eV": 0.003, "slab_gap_eV": 2.336, "highest_filled_state_shares": {"O": 0.94, "Si": 0.0, "Hf": 0.06, "Ge": 0.0, "Pa": 0.0}, "lowest_empty_state_shares": {"O": 0.12, "Si": 0.0, "Hf": 0.01, "Ge": 0.0, "Pa": 0.86}, "threshold_shift_V": -1.908, "largest_force_left_eV_per_angstrom": 0.178, "dopants": {"Ge": {"effective_coordination_number": 4.08, "oxygen_bond_angstrom": 1.77, "share_of_its_oxygens_on_Si": 0.23, "share_of_its_oxygens_on_Hf": 0.59}, "Pa": {"effective_coordination_number": 4.7, "oxygen_bond_angstrom": 2.121, "share_of_its_oxygens_on_Si": 0.22, "share_of_its_oxygens_on_Hf": 0.56}}, "Si_O_Si_bridges": 44, "oxygens_on_one_Si": 8, "O_O_bonds": 0}, "structure_from_the_learned_potentials": {"cell_angstrom": [10.5, 10.5, 29.0], "elements": "O O O O O Si O Si O O O O Si O Si O Si O Si O O O O Si O Si Si Si O Si O O O Si O Si Si O Si Si O O Si O O Si O Si O O O O O O O Si Si O O O O Si O O O O O O Si O O Si O Hf O O O O Hf Hf O O Hf O O Hf O O Hf O Hf O O O O O Hf O Hf O O O O O O O Hf O O O Hf Hf Hf O O Hf O Hf Hf O O O Hf Hf Hf O O O O O O Hf Hf Hf O O Hf O O O O O O Hf O Ge O O Ge O O O Ge O O Ge O O O Pa O Pa Ge Ge O O O O O", "tags": "0001011101010110011000000001011011100000001011011100110001011111101111011222212112112211212122221211222212212112211212122211112221121112111112121111111111111111111111111", "positions_angstrom": [[1.98, 3.914, 7.767], [7.871, 2.614, 7.885], [5.545, 5.747, 6.389], [4.203, 7.55, 9.35], [4.013, 0.08, 5.809], [9.989, 0.326, 10.814], [3.586, 4.249, 10.388], [3.239, 3.848, 11.928], [9.98, 6.447, 5.008], [9.877, 9.229, 11.091], [4.756, 4.007, 8.157], [7.193, 2.345, 12.674], [0.583, 4.335, 8.497], [6.109, 8.947, 10.391], [3.24, 8.141, 10.521], [0.914, 9.46, 8.747], [7.845, 2.907, 6.27], [9.582, 1.197, 12.131], [1.974, 0.031, 9.332], [8.814, 4.104, 5.749], [8.344, 1.584, 5.435], [6.611, 7.559, 8.066], [1.002, 4.284, 5.354], [5.262, 9.753, 6.425], [1.362, 9.98, 6.233], [8.335, 0.04, 5.957], [10.143, 5.045, 5.848], [6.306, 9.713, 14.59], [5.351, 8.254, 5.802], [6.92, 6.077, 11.165], [6.033, 5.707, 15.513], [2.798, 0.661, 8.061], [7.821, 0.382, 17.792], [5.59, 8.59, 11.908], [2.469, 4.403, 19.326], [9.176, 7.733, 5.646], [5.084, 4.227, 6.587], [10.095, 8.07, 6.943], [2.203, 3.553, 6.179], [0.196, 9.522, 7.298], [6.27, 3.27, 6.019], [4.989, 9.603, 8.012], [6.156, 3.427, 12.088], [9.394, 0.018, 7.212], [8.959, 0.814, 9.642], [5.043, 4.234, 9.694], [2.123, 1.965, 5.874], [1.276, 5.873, 11.219], [5.996, 9.691, 12.973], [5.865, 3.085, 10.51], [6.756, 10.362, 6.296], [8.835, 9.25, 5.028], [0.063, 6.479, 12.089], [4.017, 8.222, 11.938], [10.26, 2.956, 8.67], [2.582, 0.539, 6.462], [6.294, 7.138, 6.519], [3.0, 9.707, 10.233], [7.734, 7.048, 5.838], [5.948, 5.581, 9.976], [8.594, 3.151, 10.6], [8.758, 2.604, 12.156], [8.275, 6.777, 10.649], [2.188, 5.04, 12.297], [2.471, 2.431, 12.084], [10.331, 5.324, 7.45], [0.99, 0.828, 10.356], [0.789, 4.988, 9.958], [8.852, 2.373, 9.175], [6.233, 7.115, 12.24], [3.7, 4.014, 5.771], [5.531, 8.412, 8.955], [6.358, 2.172, 15.995], [1.856, 7.346, 22.465], [5.354, 0.663, 23.992], [0.106, 0.977, 22.166], [5.353, 3.47, 23.93], [9.53, 6.088, 15.374], [8.857, 2.096, 22.46], [7.013, 4.113, 19.959], [9.321, 1.817, 16.344], [1.854, 0.664, 23.988], [3.364, 1.942, 19.476], [0.898, 2.362, 14.552], [5.357, 8.723, 23.939], [5.357, 7.347, 22.469], [1.896, 10.396, 13.474], [9.539, 7.688, 17.796], [3.607, 10.012, 23.564], [1.544, 8.259, 17.818], [0.108, 10.014, 23.562], [5.059, 7.382, 20.383], [3.605, 0.978, 22.172], [8.856, 5.911, 23.99], [5.351, 5.91, 23.992], [7.11, 8.755, 21.987], [4.331, 1.534, 16.304], [0.106, 6.23, 22.17], [9.599, 1.32, 18.515], [2.071, 7.479, 20.312], [1.854, 5.91, 23.986], [3.605, 6.23, 22.17], [1.852, 3.47, 23.925], [7.105, 6.231, 22.177], [1.599, 2.325, 20.392], [3.599, 3.5, 21.975], [0.103, 4.759, 23.555], [5.38, 2.361, 20.368], [0.105, 8.75, 21.984], [5.292, 4.885, 19.551], [0.476, 4.042, 19.882], [3.602, 4.76, 23.556], [5.354, 2.096, 22.463], [8.955, 4.787, 20.125], [5.144, 10.364, 15.452], [7.107, 10.013, 23.568], [7.082, 2.972, 18.363], [1.854, 2.095, 22.456], [6.577, 1.039, 19.363], [1.859, 8.721, 23.934], [8.854, 3.472, 23.929], [0.101, 3.501, 21.972], [0.439, 7.074, 16.461], [6.494, 4.168, 16.789], [0.329, 8.39, 19.543], [9.116, 7.442, 20.232], [7.104, 3.504, 21.977], [7.106, 0.981, 22.179], [8.857, 8.722, 23.942], [0.008, 10.261, 19.165], [7.053, 4.832, 12.229], [7.104, 4.761, 23.561], [3.723, 6.052, 19.71], [4.161, 9.196, 19.985], [0.256, 5.756, 18.603], [8.86, 0.664, 23.99], [2.762, 4.41, 17.247], [4.95, 1.078, 18.193], [4.536, 3.749, 16.592], [6.568, 8.202, 15.069], [7.563, 5.533, 18.111], [3.614, 8.754, 21.982], [2.822, 0.089, 19.614], [8.857, 7.35, 22.47], [3.55, 2.052, 14.567], [2.2, 1.644, 13.629], [8.536, 1.819, 20.147], [8.593, 7.836, 13.26], [9.369, 7.694, 11.731], [9.487, 3.653, 13.131], [7.713, 0.025, 14.794], [1.983, 7.187, 10.603], [3.078, 8.694, 17.037], [0.225, 8.708, 15.242], [4.423, 8.698, 18.037], [7.734, 1.1, 16.141], [3.456, 6.193, 17.763], [5.789, 10.093, 20.326], [4.693, 3.783, 12.71], [10.057, 3.773, 15.236], [2.754, 2.348, 17.607], [7.52, 6.449, 14.456], [9.007, 6.234, 18.882], [1.752, 9.445, 14.935], [1.293, 5.069, 16.039], [2.602, 10.322, 16.291], [0.023, 3.06, 18.269], [2.678, 7.925, 15.454], [8.003, 4.084, 15.425]]}, "structure_after_r2SCAN": {"cell_angstrom": [10.5, 10.5, 29.0], "elements": "O O O O O Si O Si O O O O Si O Si O Si O Si O O O O Si O Si Si Si O Si O O O Si O Si Si O Si Si O O Si O O Si O Si O O O O O O O Si Si O O O O Si O O O O O O Si O O Si O Hf O O O O Hf Hf O O Hf O O Hf O O Hf O Hf O O O O O Hf O Hf O O O O O O O Hf O O O Hf Hf Hf O O Hf O Hf Hf O O O Hf Hf Hf O O O O O O Hf Hf Hf O O Hf O O O O O O Hf O Ge O O Ge O O O Ge O O Ge O O O Pa O Pa Ge Ge O O O O O", "tags": "0001011101010110011000000001011011100000001011011100110001011111101111011222212112112211212122221211222212212112211212122211112221121112111112121111111111111111111111111", "positions_angstrom": [[1.98, 3.914, 7.767], [7.871, 2.614, 7.885], [5.545, 5.747, 6.389], [4.234, 7.564, 9.384], [4.013, 0.08, 5.809], [9.978, 0.3, 10.803], [3.601, 4.337, 10.376], [3.261, 3.923, 11.911], [9.98, 6.447, 5.008], [9.876, 9.202, 11.05], [4.756, 4.007, 8.157], [7.139, 2.309, 12.666], [0.583, 4.335, 8.497], [6.135, 8.952, 10.416], [3.267, 8.174, 10.545], [0.914, 9.46, 8.747], [7.845, 2.907, 6.27], [9.528, 1.125, 12.128], [1.969, 0.036, 9.339], [8.814, 4.104, 5.749], [8.344, 1.584, 5.435], [6.611, 7.559, 8.066], [1.002, 4.284, 5.354], [5.262, 9.753, 6.425], [1.362, 9.98, 6.233], [8.335, 0.04, 5.957], [10.143, 5.045, 5.848], [6.495, 9.588, 14.663], [5.351, 8.254, 5.802], [6.943, 6.054, 11.147], [6.16, 5.596, 15.564], [2.798, 0.661, 8.061], [8.11, 0.314, 17.752], [5.631, 8.558, 11.944], [2.765, 4.354, 19.264], [9.176, 7.733, 5.646], [5.084, 4.227, 6.587], [10.095, 8.07, 6.943], [2.203, 3.553, 6.179], [0.196, 9.522, 7.298], [6.27, 3.27, 6.019], [4.989, 9.603, 8.012], [6.144, 3.427, 12.084], [9.394, 0.018, 7.212], [8.964, 0.798, 9.617], [5.054, 4.246, 9.689], [2.123, 1.965, 5.874], [1.29, 5.907, 11.198], [6.087, 9.584, 13.064], [5.83, 3.074, 10.513], [6.756, 10.362, 6.296], [8.835, 9.25, 5.028], [0.057, 6.48, 12.042], [4.04, 8.277, 11.96], [10.26, 2.956, 8.67], [2.582, 0.539, 6.462], [6.294, 7.138, 6.519], [3.014, 9.73, 10.228], [7.734, 7.048, 5.838], [6.003, 5.557, 9.937], [8.594, 3.109, 10.62], [8.716, 2.533, 12.176], [8.275, 6.775, 10.608], [2.198, 5.093, 12.288], [2.552, 2.48, 12.051], [10.331, 5.324, 7.45], [0.979, 0.828, 10.36], [0.815, 5.008, 9.939], [8.856, 2.362, 9.179], [6.21, 7.051, 12.213], [3.7, 4.014, 5.771], [5.553, 8.428, 8.974], [6.548, 2.166, 15.987], [2.197, 7.219, 22.375], [5.695, 0.536, 23.903], [0.447, 0.849, 22.076], [5.694, 3.343, 23.841], [9.708, 6.033, 15.051], [9.198, 1.969, 22.37], [7.245, 4.096, 19.883], [9.534, 1.731, 16.241], [2.195, 0.536, 23.898], [3.711, 1.809, 19.441], [1.244, 2.534, 14.583], [5.698, 8.596, 23.849], [5.698, 7.22, 22.379], [1.956, 10.459, 13.394], [9.733, 7.458, 17.635], [3.948, 9.885, 23.474], [1.791, 8.053, 17.563], [0.448, 9.887, 23.472], [5.393, 7.162, 20.26], [3.946, 0.85, 22.083], [9.197, 5.784, 23.9], [5.692, 5.782, 23.902], [7.451, 8.628, 21.898], [4.519, 1.43, 16.279], [0.446, 6.102, 22.08], [9.967, 1.197, 18.401], [2.484, 7.423, 20.137], [2.195, 5.783, 23.896], [3.946, 6.103, 22.08], [2.193, 3.343, 23.835], [7.446, 6.104, 22.087], [1.918, 2.213, 20.286], [3.94, 3.373, 21.885], [0.444, 4.632, 23.465], [5.749, 2.334, 20.301], [0.446, 8.623, 21.894], [5.514, 4.638, 18.896], [0.764, 3.936, 19.846], [3.943, 4.633, 23.466], [5.695, 1.968, 22.374], [9.232, 4.605, 20.078], [5.382, 10.197, 15.616], [7.448, 9.886, 23.478], [7.477, 2.906, 18.364], [2.195, 1.968, 22.367], [6.945, 0.953, 19.369], [2.2, 8.594, 23.844], [9.195, 3.344, 23.839], [0.442, 3.374, 21.882], [0.549, 7.009, 16.248], [6.458, 4.116, 16.952], [0.684, 8.184, 19.387], [9.417, 7.381, 20.165], [7.445, 3.377, 21.888], [7.447, 0.854, 22.089], [9.198, 8.595, 23.852], [0.324, 10.051, 18.916], [7.098, 4.801, 12.201], [7.445, 4.634, 23.471], [4.038, 5.996, 19.339], [4.444, 9.033, 19.924], [0.58, 5.776, 18.808], [9.201, 0.537, 23.9], [2.811, 4.206, 17.177], [5.307, 1.084, 18.141], [4.571, 3.606, 16.391], [6.794, 8.076, 15.138], [7.737, 5.54, 18.273], [3.955, 8.626, 21.893], [3.172, -0.04, 19.512], [9.198, 7.222, 22.38], [3.912, 1.748, 14.391], [2.414, 1.66, 13.6], [8.964, 1.599, 20.063], [8.539, 7.78, 13.21], [9.355, 7.682, 11.711], [9.434, 3.514, 13.224], [7.867, -0.032, 14.805], [2.003, 7.226, 10.608], [3.342, 8.581, 16.856], [0.541, 8.604, 15.023], [4.579, 8.383, 17.997], [7.898, 1.065, 16.144], [3.615, 5.986, 17.441], [6.046, 10.006, 20.235], [4.706, 3.878, 12.705], [10.154, 3.691, 15.282], [2.987, 2.156, 17.6], [7.624, 6.309, 14.481], [9.277, 6.122, 18.902], [2.048, 9.412, 14.79], [1.318, 5.018, 16.069], [2.783, 10.249, 16.243], [0.366, 3.019, 18.14], [3.138, 8.0, 15.166], [8.225, 4.145, 15.752]]}, "run_times": ["melt and quench of 2 cells with the learned potential PET-MAD, 64 runs (169 atoms): 3,075 to 6,263 s each on 4 vCPUs (AMD EPYC, Intel Xeon).", "r²SCAN relaxation, 128 runs (169 atoms): 196 to 2,552 s each on 16 vCPUs (AMD EPYC, Intel Xeon).", "HSE06 single point, 4 runs (169 atoms): 433 to 587 s each on 16 vCPUs (AMD EPYC)."]}